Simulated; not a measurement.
{"formula": "Sn8Sb3", "space_group": "R-3m", "property": "Mössbauer parameters", "of": {"nucleus": "119Sn"}, "method": {"name": "r²SCAN+rVV10", "program": "dft", "known_error": "In our tests its isomer shifts missed 27 measured ones by 0.12 mm/s on average, and its splittings were typically a quarter off, and too large for tin(II)."}, "notes": ["The parameters are for atoms at rest. Velocities are for the γ ray of 23.87 keV. The splitting has the sign of eQVzz, for the excited level's tabulated quadrupole moment Q of −132 mb (Stone, IAEA, INDC(NDS)-0833, 2021). A site's number counts its element's sites in the structure's order.", "The isomer shift is against CaSnO₃ or SnO₂, from the density at the nucleus by a straight line that is fitted to the measured shifts of 27 sites. How well it ranks similar crystals hasn't been tested.", "Spin–orbit coupling is left out, which can move the gradients at and beside Sn and Sb. In our tests it moved some heavy elements' by next to nothing, and Bi's in Bi₂Se₃ by over half."], "caution": "Some of these results are doubtful; see the notes after them.", "values": {"sites": {"Sn1": {"isomer_shift_mm_per_s": 2.48, "quadrupole_splitting_mm_per_s": 0.03}, "Sn2": {"isomer_shift_mm_per_s": 2.39, "quadrupole_splitting_mm_per_s": null}, "Sn3": {"isomer_shift_mm_per_s": 2.62, "quadrupole_splitting_mm_per_s": null}, "Sn4": {"isomer_shift_mm_per_s": 2.45, "quadrupole_splitting_mm_per_s": 0.17, "Vzz_1e21_V_per_m2": -2.1, "asymmetry": 0, "Vzz_axis": "along c"}}, "mean_isomer_shift_mm_per_s": 2.49}, "structure": {"cell": {"a": 4.294, "c": 58.667}, "sites": [["Sn", "6c", 0, 0, 0.0906], ["Sn", "6c", 0, 0, 0.1822], ["Sn", "6c", 0, 0, 0.3634], ["Sn", "6c", 0, 0, 0.4554], ["Sb", "3a", 0, 0, 0], ["Sb", "6c", 0, 0, 0.272]], "relaxed_in": "r²SCAN+rVV10", "starting_structure": "a calculated one from the Alexandria database"}, "ground_state": {"method": "r²SCAN+rVV10", "program": "dft", "energy_above_hull_meV_per_atom": 49, "magnetic_order": "none"}, "notes_on_the_results": {"notes": ["At Sn1, a coarser mesh of k-points changes the quadrupole splitting by 0.02 mm/s.", "So its gradient, in 10²¹ V/m², isn't given as a value: Vzz = −0.37 along c and η = 0.", "At Sn2 the calculation gives a quadrupole splitting of +0.02 mm/s, from Vzz = −0.26 along c and η = 0 (a coarser mesh of k-points changes it by 0.03 mm/s), with Vzz in 10²¹ V/m². The mesh changes the quadrupole splitting by more than its size, so it isn't given as a value.", "At Sn3 the calculation gives a quadrupole splitting of −0.02 mm/s, from Vzz = +0.21 along c and η = 0 (a coarser mesh of k-points changes it by 0.03 mm/s), with Vzz in 10²¹ V/m². The mesh changes the quadrupole splitting by more than its size, so it isn't given as a value.", "At Sn4, a coarser mesh of k-points changes the quadrupole splitting by 0.04 mm/s.", "By Löwdin's projections, Sn1's valence shell holds 1.56 s and 2.40 p electrons, of which the p orbital along the axis of Vzz holds 0.80 electrons, and the two across it 0.80 each on average; Sn2's valence shell holds 1.50 s and 2.48 p electrons, of which the p orbital along the axis of Vzz holds 0.83 electrons, and the two across it 0.83 each on average; Sn4's valence shell holds 1.52 s and 2.48 p electrons, of which the p orbital along the axis of Vzz holds 0.85 electrons, and the two across it 0.82 each on average. These counts move charge from anions to cations, so they compare only between sites with like neighbours, and to about 0.03 electron. In our tests an imbalance of under 0.2 electron followed the gradient poorly. In a few test crystals an s electron was worth about +3.6 mm/s of shift, and a p electron −0.4."]}, "run_times": {"this_property": ["r²SCAN+rVV10 single point with electric field gradients, 2 runs (11 atoms): 11 s (361 k-points) and 13 s (675 k-points) on 16 vCPUs.", "r²SCAN+rVV10 single point (11 atoms, 361 k-points): 20 s on 16 vCPUs (Intel Xeon).", "Together these used 12 vCPU-minutes."]}}